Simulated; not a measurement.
{"material": "amorphous Nb₀.₆Ge₀.₄O₂.₃ on Si", "family": "amorphous insulators on silicon, germanium and other cubic channels", "design": {"channel": "Si", "host": "Nb", "guest": "Ge", "share": 0.4, "nitrogen": 0}, "what": "one periodic stack of amorphous Nb₀.₆Ge₀.₄O₂.₃ and Si(001), with two interfaces", "formula": "Nb20Ge13O92Si88", "method": "A stack is periodic, with two abrupt interfaces on Si(001), and has no native oxide, interlayer, hydrogen or fixed charge. The insulator has just enough extra anions to take the electrons of the faces' cut bonds. The insulator was melted and quenched between the faces by the learned potential PET-MAD, with every mass set to 25 u, under restraints that keep the channel whole, its back bonds free of anions, the anions apart and the film unpolarised. Then r²SCAN relaxed it for up to about eight steps at one k-point, with the channel's inner planes held, and lined up the two sides by the potentials at their atoms. The insulator's edges are medians over 6 cells of the glass alone, which PET-MAD quenched and r²SCAN relaxed. They are from PBE0 with 1/ε∞ of exact exchange, in one snapshot of PET-MAD's zero-point and 300 K vibrations. The channel's edges are HSE06's at r²SCAN's lattice, with the valence edge raised as spin–orbit coupling raises r²SCAN's. The code is our DFT code, but for the channel's lattice and spin–orbit shift and the glass's ε∞, which are VASP's.", "check_against_measurements": {"summary": "This method failed its check, against internal photoemission from one group on 12 channels and photoemission from seven groups on silicon. Between channels, a change in the insulator's conduction edge over the channel's valence edge was 0.68 eV off (root mean square), where 0.5 was allowed and predicting no change gives 0.70. A change of insulator was 0.69 eV off for electrons, against 0.64, and 0.87 for holes, against 0.92. Without silica, both were about twice as far off as predicting no change. Against internal photoemission, the conduction edges of insulators other than silica lay 0.5 eV too low on silicon, on average, and 0.5 eV too high on germanium. Barriers for holes were 0.7 eV too high on average, and Al₂O₃'s and HfO₂'s on silicon 0.9 to 2.3 eV too high. Nine of the alloy channels weren't compared, SiGe among them. The channel's gap, which the barrier for electrons subtracts, is unchecked, as are the density, the permittivity and the bonds.", "properties": {}}, "caveats": ["The potential feels no long-range field, and it sets where the ions near the interface end up, and so the interface's dipole. Melting eight pairs again in r²SCAN moved their mean barriers by up to 0.7 eV, and the standard errors leave that out.", "A stack has a gap if r²SCAN gives it over 0.3 eV at its one k-point. The others are averaged in, and the mean is unsound if they are the majority.", "By our own rule, a cell is partly crystallised if its cations' strongest Bragg peak is over half a perfect crystal's. Glassy ones have 0.15 to 0.4 of it, and some lie between.", "The hybrid's gaps of these glasses can miss those of real films by about 2 eV either way. Silica's is 9.9 eV against a measured 8.9 (Afanas'ev and Stesmans, 2000)."], "this_stack": {"electron_barrier_ev": 0.84, "hole_barrier_ev": 4.228, "r2scan_gap_at_one_k_point_ev": 0.427}, "mean_of_all_stacks": {"electron_barrier_ev": 1.061, "hole_barrier_ev": 4.006, "percent_with_a_gap": 50.0}, "partly_crystallised": false, "strongest_bragg_peak_of_the_cations": 0.238, "mean_atom_of_the_channel_faces": {"bonds_to_insulator_anions": 2.188, "bonds_to_insulator_cations": 0.0, "bonds_along_the_face": 0.0, "share_with_under_four_bonds": 0.0}, "largest_force_left_ev_angstrom": 0.151, "quench_ps": 14.7, "structure_from_learned_potential": {"lattice_angstrom": [[10.88, 0.0, 0.0], [0.0, 10.88, 0.0], [0.0, 0.0, 32.368]], "sites_fractional": [["Si", 0.03, 0.0604, 0.4223], ["Si", 0.2888, 0.1972, 0.4363], ["Si", 0.9694, 0.4835, 0.421], ["Si", 0.2731, 0.7836, 0.42], ["Si", 0.5014, 0.9607, 0.419], ["Si", 0.7706, 0.2766, 0.4179], ["Si", 0.4175, 0.4649, 0.442], ["Si", 0.7303, 0.7518, 0.4222], ["Si", 0.1057, 0.3952, 0.3732], ["Si", 0.391, 0.1129, 0.3799], ["Si", 0.125, 0.8924, 0.3815], ["Si", 0.3776, 0.6171, 0.3846], ["Si", 0.6133, 0.3834, 0.3824], ["Si", 0.8807, 0.1381, 0.3752], ["Si", 0.6285, 0.8649, 0.3721], ["Si", 0.8675, 0.6303, 0.3805], ["Si", 0.0038, 0.2545, 0.3332], ["Si", 0.2531, 0.0032, 0.3367], ["Si", 0.0009, 0.7552, 0.3395], ["Si", 0.2532, 0.5048, 0.3374], ["Si", 0.5043, 0.2516, 0.3381], ["Si", 0.7537, 0.0032, 0.3359], ["Si", 0.4952, 0.7393, 0.3362], ["Si", 0.7446, 0.4994, 0.3382], ["Si", 0.125, 0.125, 0.2941], ["Si", 0.375, 0.375, 0.2941], ["Si", 0.125, 0.625, 0.2941], ["Si", 0.375, 0.875, 0.2941], ["Si", 0.625, 0.125, 0.2941], ["Si", 0.875, 0.375, 0.2941], ["Si", 0.625, 0.625, 0.2941], ["Si", 0.875, 0.875, 0.2941], ["Si", 0.0, 0.0, 0.2521], ["Si", 0.25, 0.25, 0.2521], ["Si", 0.0, 0.5, 0.2521], ["Si", 0.25, 0.75, 0.2521], ["Si", 0.5, 0.0, 0.2521], ["Si", 0.75, 0.25, 0.2521], ["Si", 0.5, 0.5, 0.2521], ["Si", 0.75, 0.75, 0.2521], ["Si", 0.125, 0.375, 0.2101], ["Si", 0.375, 0.125, 0.2101], ["Si", 0.125, 0.875, 0.2101], ["Si", 0.375, 0.625, 0.2101], ["Si", 0.625, 0.375, 0.2101], ["Si", 0.875, 0.125, 0.2101], ["Si", 0.625, 0.875, 0.2101], ["Si", 0.875, 0.625, 0.2101], ["Si", 0.0, 0.25, 0.1681], ["Si", 0.25, 0.0, 0.1681], ["Si", 0.0, 0.75, 0.1681], ["Si", 0.25, 0.5, 0.1681], ["Si", 0.5, 0.25, 0.1681], ["Si", 0.75, 0.0, 0.1681], ["Si", 0.5, 0.75, 0.1681], ["Si", 0.75, 0.5, 0.1681], ["Si", 0.125, 0.125, 0.126], ["Si", 0.375, 0.375, 0.126], ["Si", 0.125, 0.625, 0.126], ["Si", 0.375, 0.875, 0.126], ["Si", 0.625, 0.125, 0.126], ["Si", 0.875, 0.375, 0.126], ["Si", 0.625, 0.625, 0.126], ["Si", 0.875, 0.875, 0.126], ["Si", 0.997, 0.9987, 0.0843], ["Si", 0.2491, 0.2508, 0.0831], ["Si", 0.9979, 0.5014, 0.084], ["Si", 0.2523, 0.7505, 0.085], ["Si", 0.4969, 0.0017, 0.0818], ["Si", 0.7486, 0.2487, 0.0835], ["Si", 0.4961, 0.502, 0.0858], ["Si", 0.7426, 0.7561, 0.0854], ["Si", 0.1222, 0.3784, 0.0417], ["Si", 0.3696, 0.123, 0.0385], ["Si", 0.1275, 0.8721, 0.0434], ["Si", 0.376, 0.6271, 0.0431], ["Si", 0.6102, 0.3682, 0.0449], ["Si", 0.8741, 0.1232, 0.0417], ["Si", 0.6194, 0.8734, 0.04], ["Si", 0.8594, 0.622, 0.0462], ["Si", 0.0198, 0.2308, 0.0012], ["Si", 0.2168, 0.0158, 0.0005], ["Si", 0.9377, 0.7386, 0.9932], ["Si", 0.266, 0.4899, 0.002], ["Si", 0.4666, 0.2775, 0.9995], ["Si", 0.7688, 0.9771, 0.0007], ["Si", 0.5188, 0.7221, 0.9983], ["Si", 0.7174, 0.513, 0.0083], ["O", 0.7941, 0.8543, 0.4524], ["Nb", 0.7435, 0.5023, 0.6008], ["O", 0.3647, 0.383, 0.9892], ["O", 0.7761, 0.5842, 0.5041], ["O", 0.593, 0.637, 0.8858], ["O", 0.5721, 0.1524, 0.88], ["Ge", 0.4704, 0.8328, 0.56], ["O", 0.0854, 0.3371, 0.7192], ["O", 0.8102, 0.1953, 0.9038], ["O", 0.7909, 0.4394, 0.9728], ["Ge", 0.1959, 0.8765, 0.9109], ["Nb", 0.9679, 0.7213, 0.6287], ["O", 0.3703, 0.625, 0.885], ["O", 0.8847, 0.9824, 0.7383], ["O", 0.1497, 0.3308, 0.8028], ["Nb", 0.8185, 0.0049, 0.7933], ["Ge", 0.0795, 0.0765, 0.8523], ["O", 0.7417, 0.1865, 0.4571], ["Ge", 0.5437, 0.2944, 0.9044], ["O", 0.9404, 0.2691, 0.6558], ["Nb", 0.7611, 0.6761, 0.7732], ["O", 0.6215, 0.5231, 0.5638], ["O", 0.2222, 0.0554, 0.8277], ["O", 0.5922, 0.9939, 0.4576], ["O", 0.3857, 0.8753, 0.435], ["O", 0.3387, 0.1465, 0.481], ["O", 0.3291, 0.3424, 0.4358], ["O", 0.9617, 0.7611, 0.7709], ["O", 0.6111, 0.3726, 0.8203], ["O", 0.703, 0.6142, 0.6491], ["Nb", 0.3156, 0.5365, 0.7166], ["O", 0.8879, 0.3555, 0.816], ["O", 0.687, 0.5919, 0.8143], ["O", 0.1357, 0.7212, 0.9042], ["O", 0.5202, 0.7288, 0.5237], ["O", 0.4751, 0.5035, 0.6891], ["O", 0.6628, 0.6493, 0.7295], ["Nb", 0.1729, 0.5907, 0.4934], ["O", 0.1413, 0.1607, 0.4342], ["Ge", 0.9884, 0.978, 0.5573], ["Nb", 0.766, 0.0188, 0.474], ["O", 0.7358, 0.1561, 0.7842], ["O", 0.5364, 0.4537, 0.4733], ["O", 0.3182, 0.5179, 0.5893], ["Ge", 0.2331, 0.5847, 0.9071], ["O", 0.2222, 0.5579, 0.9601], ["O", 0.6797, 0.3901, 0.6452], ["O", 0.7723, 0.0145, 0.5308], ["O", 0.3155, 0.2644, 0.5586], ["O", 0.1375, 0.6973, 0.6229], ["Nb", 0.0527, 0.3918, 0.8457], ["Nb", 0.7025, 0.0533, 0.8986], ["O", 0.4663, 0.7632, 0.9539], ["Ge", 0.0293, 0.6079, 0.773], ["O", 0.8713, 0.6282, 0.5924], ["Nb", 0.3842, 0.7545, 0.7898], ["O", 0.485, 0.1136, 0.5947], ["O", 0.4947, 0.7979, 0.8316], ["Ge", 0.9349, 0.667, 0.8949], ["O", 0.7384, 0.8504, 0.7877], ["Ge", 0.2009, 0.2951, 0.7532], ["O", 0.8707, 0.3787, 0.4346], ["O", 0.3936, 0.929, 0.766], ["Nb", 0.6366, 0.0672, 0.5769], ["O", 0.9438, 0.0381, 0.4632], ["O", 0.1289, 0.3524, 0.6115], ["Ge", 0.2283, 0.3931, 0.5718], ["Nb", 0.5281, 0.5224, 0.8484], ["O", 0.4253, 0.577, 0.8071], ["O", 0.1843, 0.6946, 0.5407], ["Nb", 0.6431, 0.501, 0.688], ["O", 0.9684, 0.5346, 0.6605], ["O", 0.17, 0.4548, 0.884], ["O", 0.0761, 0.7734, 0.0081], ["O", 0.9277, 0.4695, 0.8916], ["O", 0.79, 0.9943, 0.8535], ["O", 0.136, 0.914, 0.7311], ["O", 0.6031, 0.8977, 0.5832], ["O", 0.3311, 0.387, 0.7463], ["O", 0.6229, 0.6154, 0.9893], ["O", 0.3834, 0.959, 0.5401], ["Ge", 0.884, 0.226, 0.6076], ["O", 0.9871, 0.0336, 0.8096], ["O", 0.6082, 0.9013, 0.9018], ["O", 0.7041, 0.3951, 0.7348], ["O", 0.2394, 0.1418, 0.7483], ["O", 0.572, 0.1526, 0.5264], ["O", 0.5153, 0.2362, 0.9541], ["O", 0.0462, 0.5605, 0.8238], ["O", 0.9814, 0.129, 0.5804], ["O", 0.9438, 0.7791, 0.6846], ["O", 0.8392, 0.3627, 0.5828], ["O", 0.3246, 0.5401, 0.4748], ["O", 0.3839, 0.6919, 0.7343], ["O", 0.4426, 0.3916, 0.8791], ["Nb", 0.0601, 0.3984, 0.6636], ["O", 0.2371, 0.9299, 0.96], ["Nb", 0.4043, 0.1323, 0.5354], ["O", 0.1511, 0.4461, 0.5285], ["O", 0.2299, 0.8056, 0.8029], ["O", 0.6255, 0.6755, 0.4467], ["O", 0.1961, 0.738, 0.4599], ["O", 0.9498, 0.8717, 0.6029], ["Nb", 0.6187, 0.592, 0.5014], ["Ge", 0.986, 0.8633, 0.7273], ["Ge", 0.2573, 0.6665, 0.588], ["O", 0.9316, 0.6654, 0.9501], ["O", 0.0498, 0.2247, 0.8693], ["O", 0.377, 0.7677, 0.5983], ["O", 0.6729, 0.3898, 0.905], ["O", 0.7216, 0.037, 0.9578], ["O", 0.1632, 0.589, 0.7465], ["O", 0.0747, 0.9681, 0.8927], ["Nb", 0.7414, 0.3334, 0.7875], ["O", 0.2232, 0.4978, 0.6719], ["O", 0.3379, 0.8771, 0.888], ["O", 0.8844, 0.5503, 0.7584], ["O", 0.0357, 0.5417, 0.4613], ["Nb", 0.4877, 0.7834, 0.8934], ["Nb", 0.2373, 0.9837, 0.7739], ["Nb", 0.8407, 0.3559, 0.9243], ["O", 0.749, 0.1348, 0.6135], ["O", 0.9691, 0.2879, 0.9585], ["O", 0.8668, 0.8695, 0.988], ["O", 0.1218, 0.1267, 0.9887]]}, "structure_after_r2scan": {"lattice_angstrom": [[10.88, 0.0, 0.0], [0.0, 10.88, 0.0], [0.0, 0.0, 32.368]], "sites_fractional": [["Si", 0.0336, 0.0593, 0.4201], ["Si", 0.294, 0.1963, 0.4339], ["Si", 0.9743, 0.4792, 0.4202], ["Si", 0.2753, 0.7846, 0.4186], ["Si", 0.505, 0.9589, 0.4181], ["Si", 0.7739, 0.2733, 0.4167], ["Si", 0.4342, 0.4592, 0.4348], ["Si", 0.7352, 0.7491, 0.421], ["Si", 0.1131, 0.3911, 0.3736], ["Si", 0.3945, 0.1093, 0.3779], ["Si", 0.1261, 0.8916, 0.3813], ["Si", 0.3776, 0.6209, 0.3834], ["Si", 0.6101, 0.3796, 0.3845], ["Si", 0.8829, 0.1371, 0.3742], ["Si", 0.6317, 0.8626, 0.3712], ["Si", 0.8716, 0.6276, 0.3796], ["Si", 0.0058, 0.255, 0.333], ["Si", 0.2525, 0.002, 0.3363], ["Si", 0.0024, 0.7552, 0.339], ["Si", 0.255, 0.506, 0.3371], ["Si", 0.5051, 0.2515, 0.3377], ["Si", 0.7547, 0.0031, 0.3355], ["Si", 0.495, 0.74, 0.3354], ["Si", 0.7427, 0.4975, 0.3388], ["Si", 0.125, 0.125, 0.2941], ["Si", 0.375, 0.375, 0.2941], ["Si", 0.125, 0.625, 0.2941], ["Si", 0.375, 0.875, 0.2941], ["Si", 0.625, 0.125, 0.2941], ["Si", 0.875, 0.375, 0.2941], ["Si", 0.625, 0.625, 0.2941], ["Si", 0.875, 0.875, 0.2941], ["Si", 0.0, 0.0, 0.2521], ["Si", 0.25, 0.25, 0.2521], ["Si", 0.0, 0.5, 0.2521], ["Si", 0.25, 0.75, 0.2521], ["Si", 0.5, 0.0, 0.2521], ["Si", 0.75, 0.25, 0.2521], ["Si", 0.5, 0.5, 0.2521], ["Si", 0.75, 0.75, 0.2521], ["Si", 0.125, 0.375, 0.2101], ["Si", 0.375, 0.125, 0.2101], ["Si", 0.125, 0.875, 0.2101], ["Si", 0.375, 0.625, 0.2101], ["Si", 0.625, 0.375, 0.2101], ["Si", 0.875, 0.125, 0.2101], ["Si", 0.625, 0.875, 0.2101], ["Si", 0.875, 0.625, 0.2101], ["Si", 0.0, 0.25, 0.1681], ["Si", 0.25, 0.0, 0.1681], ["Si", 0.0, 0.75, 0.1681], ["Si", 0.25, 0.5, 0.1681], ["Si", 0.5, 0.25, 0.1681], ["Si", 0.75, 0.0, 0.1681], ["Si", 0.5, 0.75, 0.1681], ["Si", 0.75, 0.5, 0.1681], ["Si", 0.125, 0.125, 0.126], ["Si", 0.375, 0.375, 0.126], ["Si", 0.125, 0.625, 0.126], ["Si", 0.375, 0.875, 0.126], ["Si", 0.625, 0.125, 0.126], ["Si", 0.875, 0.375, 0.126], ["Si", 0.625, 0.625, 0.126], ["Si", 0.875, 0.875, 0.126], ["Si", 0.9986, 0.9964, 0.0835], ["Si", 0.2527, 0.2486, 0.083], ["Si", 0.0014, 0.499, 0.0839], ["Si", 0.2532, 0.7494, 0.0845], ["Si", 0.4993, 0.0003, 0.0819], ["Si", 0.7515, 0.2462, 0.0834], ["Si", 0.4971, 0.5017, 0.0857], ["Si", 0.7457, 0.7537, 0.0855], ["Si", 0.1282, 0.3771, 0.0413], ["Si", 0.3757, 0.1232, 0.0377], ["Si", 0.131, 0.8724, 0.0425], ["Si", 0.379, 0.6279, 0.0418], ["Si", 0.6142, 0.3683, 0.0455], ["Si", 0.8774, 0.1227, 0.04], ["Si", 0.6237, 0.8727, 0.0402], ["Si", 0.8652, 0.6217, 0.0462], ["Si", 0.0288, 0.2288, 0.001], ["Si", 0.2234, 0.0162, 0.0004], ["Si", 0.9416, 0.7377, 0.9923], ["Si", 0.2733, 0.4866, 0.0013], ["Si", 0.4744, 0.2788, 0.9996], ["Si", 0.7722, 0.9731, 0.0002], ["Si", 0.5275, 0.721, 0.9984], ["Si", 0.7217, 0.5119, 0.0092], ["O", 0.7977, 0.8514, 0.4515], ["Nb", 0.7532, 0.4998, 0.5989], ["O", 0.3722, 0.3818, 0.9868], ["O", 0.7801, 0.5727, 0.5028], ["O", 0.6068, 0.6347, 0.884], ["O", 0.587, 0.152, 0.8802], ["Ge", 0.4765, 0.8283, 0.5575], ["O", 0.0999, 0.3332, 0.7167], ["O", 0.8209, 0.1944, 0.9084], ["O", 0.7932, 0.4382, 0.9725], ["Ge", 0.2133, 0.8789, 0.9106], ["Nb", 0.9762, 0.7172, 0.6272], ["O", 0.3839, 0.6249, 0.8849], ["O", 0.8999, 0.9847, 0.7375], ["O", 0.1564, 0.3353, 0.8008], ["Nb", 0.837, 0.0064, 0.7933], ["Ge", 0.0948, 0.0782, 0.8517], ["O", 0.746, 0.1828, 0.4562], ["Ge", 0.5585, 0.2952, 0.9045], ["O", 0.9504, 0.2685, 0.6538], ["Nb", 0.7722, 0.6789, 0.7721], ["O", 0.6284, 0.5226, 0.5636], ["O", 0.2393, 0.061, 0.8281], ["O", 0.5964, 0.992, 0.4566], ["O", 0.3888, 0.8749, 0.4338], ["O", 0.345, 0.1495, 0.4792], ["O", 0.337, 0.3401, 0.4303], ["O", 0.9775, 0.7647, 0.7698], ["O", 0.6194, 0.372, 0.8187], ["O", 0.7211, 0.6136, 0.6479], ["Nb", 0.3287, 0.5372, 0.7152], ["O", 0.8955, 0.363, 0.8155], ["O", 0.6949, 0.5912, 0.8117], ["O", 0.1531, 0.7262, 0.9043], ["O", 0.5218, 0.7219, 0.5217], ["O", 0.4891, 0.5074, 0.6883], ["O", 0.6764, 0.6555, 0.7277], ["Nb", 0.1857, 0.5861, 0.4894], ["O", 0.1456, 0.1593, 0.4318], ["Ge", 0.9879, 0.973, 0.5557], ["Nb", 0.7709, 0.0164, 0.4731], ["O", 0.7544, 0.1576, 0.783], ["O", 0.541, 0.4489, 0.472], ["O", 0.33, 0.5148, 0.588], ["Ge", 0.2447, 0.5883, 0.907], ["O", 0.2281, 0.554, 0.9591], ["O", 0.6889, 0.3912, 0.6446], ["O", 0.7824, 0.0115, 0.5308], ["O", 0.3281, 0.2611, 0.5578], ["O", 0.1443, 0.6951, 0.6191], ["Nb", 0.0631, 0.3963, 0.8447], ["Nb", 0.7168, 0.0534, 0.899], ["O", 0.4825, 0.7657, 0.9528], ["Ge", 0.0414, 0.6112, 0.7715], ["O", 0.8842, 0.6209, 0.59], ["Nb", 0.3938, 0.7549, 0.7896], ["O", 0.4917, 0.1063, 0.5923], ["O", 0.5072, 0.7933, 0.83], ["Ge", 0.9297, 0.6581, 0.8949], ["O", 0.7554, 0.853, 0.7881], ["Ge", 0.2128, 0.2953, 0.7522], ["O", 0.8743, 0.3753, 0.4333], ["O", 0.4053, 0.9284, 0.7658], ["Nb", 0.6451, 0.0617, 0.5755], ["O", 0.9471, 0.0357, 0.4609], ["O", 0.1405, 0.3544, 0.6097], ["Ge", 0.2409, 0.3905, 0.5694], ["Nb", 0.5368, 0.5208, 0.8474], ["O", 0.4331, 0.5736, 0.8064], ["O", 0.2037, 0.69, 0.5374], ["Nb", 0.6575, 0.5028, 0.6872], ["O", 0.9801, 0.5329, 0.659], ["O", 0.182, 0.4606, 0.8816], ["O", 0.0798, 0.7775, 0.0057], ["O", 0.938, 0.4738, 0.8914], ["O", 0.8131, 0.006, 0.8531], ["O", 0.1515, 0.9159, 0.7309], ["O", 0.6108, 0.8921, 0.5801], ["O", 0.3421, 0.3877, 0.7447], ["O", 0.6298, 0.6137, 0.9883], ["O", 0.3912, 0.9544, 0.5368], ["Ge", 0.8899, 0.2209, 0.6067], ["O", 0.0103, 0.0288, 0.8076], ["O", 0.6297, 0.8961, 0.8965], ["O", 0.7176, 0.3975, 0.7341], ["O", 0.2536, 0.1429, 0.7486], ["O", 0.5814, 0.1445, 0.5243], ["O", 0.5333, 0.2411, 0.9547], ["O", 0.0551, 0.5636, 0.8224], ["O", 0.9877, 0.123, 0.5799], ["O", 0.9622, 0.7805, 0.6833], ["O", 0.842, 0.3555, 0.5809], ["O", 0.332, 0.5362, 0.4677], ["O", 0.3952, 0.6919, 0.734], ["O", 0.4552, 0.3898, 0.8789], ["Nb", 0.0719, 0.3962, 0.6617], ["O", 0.2542, 0.9335, 0.9595], ["Nb", 0.4132, 0.1277, 0.5332], ["O", 0.1658, 0.4425, 0.5261], ["O", 0.2403, 0.8092, 0.8035], ["O", 0.6306, 0.6715, 0.4454], ["O", 0.1982, 0.7383, 0.4583], ["O", 0.9516, 0.8655, 0.6008], ["Nb", 0.6232, 0.5855, 0.499], ["Ge", 0.0014, 0.8661, 0.7262], ["Ge", 0.268, 0.6628, 0.5855], ["O", 0.9385, 0.6585, 0.9498], ["O", 0.0577, 0.2272, 0.8671], ["O", 0.3853, 0.7661, 0.597], ["O", 0.6882, 0.3898, 0.9016], ["O", 0.7165, 0.0314, 0.9578], ["O", 0.1755, 0.5885, 0.7456], ["O", 0.0924, 0.9713, 0.8922], ["Nb", 0.7516, 0.3344, 0.7868], ["O", 0.2345, 0.4988, 0.6708], ["O", 0.3562, 0.8804, 0.8873], ["O", 0.896, 0.5558, 0.7565], ["O", 0.0423, 0.5366, 0.4601], ["Nb", 0.5033, 0.7829, 0.8933], ["Nb", 0.25, 0.9851, 0.7746], ["Nb", 0.8521, 0.358, 0.9256], ["O", 0.7552, 0.1294, 0.6133], ["O", 0.9834, 0.2952, 0.9587], ["O", 0.8671, 0.8657, 0.9844], ["O", 0.1275, 0.124, 0.986]]}, "definitions": "The barrier for holes is the channel's valence edge less the insulator's, and that for electrons is the insulator's conduction edge less the channel's. By our own rule, the glass's valence edge passes over one filled level for every 20 anions, which in oxides usually puts it 0.2 to 0.7 eV under the highest, and with nitrogen can put it further. Its conduction edge passes over up to as many empty levels that are spread over fewer than ten atoms.", "run_times": ["r²SCAN and HSE06 on the channel's crystal in our DFT code (8 atoms): 26 s on 16 vCPUs (Intel Xeon).", "melt, quench and vibrations of the glass with PET-MAD, 6 runs (99 atoms): 2,229 to 2,612 s each on 4 vCPUs (AMD EPYC).", "r²SCAN relaxation of the glass in our DFT code, 6 runs (99 atoms): 161 to 704 s each on 16 vCPUs (AMD EPYC, Intel Xeon).", "levels of the glass in our DFT code, once with HSE06 and twice with dielectric-dependent PBE0, 6 runs (99 atoms): 422 to 892 s each on 16 vCPUs (AMD EPYC, Intel Xeon).", "melt and quench of the insulator on the channel with PET-MAD, 10 runs (213 atoms): 1,018 to 1,329 s each on 16 vCPUs (AMD EPYC).", "r²SCAN relaxation of the stack in our DFT code, 10 runs (213 atoms): 157 to 333 s each on 16 vCPUs (AMD EPYC, Intel Xeon)."]}